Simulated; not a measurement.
{"fragment": "SiH2I2", "formula": "SiH2I2", "covered_by": "CH2CHCH2*, 7 in the cell, or 4.4 a nm²", "face": "MnP-type RhSi(011)", "about": "Part of a network of reactions for the thermal atomic layer deposition of RhSi on itself. The slab was cut from the crystal at rev-vdW-DF2's lattice (a = 5.570, b = 3.107, c = 6.393 Å), and is 7.0 Å thick, with its lowest 50% of atoms held and Si outermost. In rev-vdW-DF2 it had the lowest surface energy of 38 endings of 9 low-index faces that aren't polar, each in its smallest cell, at chemical potentials midway between those of the film's equilibria with its two neighbouring solids. In rev-vdW-DF2's tests of this slab with Cl, CO and an adatom, a finer k-mesh than the energies' moved an energy of adsorption by up to 0.02 eV (1.2%), and more held layers by 0.05 eV (3.8%), where the percentages are of those energies' mean size. The film is taken to be this form of the crystal, though it may grow in another, or be amorphous.", "method": "Plane-wave PAW DFT in our DFT code. rev-vdW-DF2 made the structures and vibrations, from starts that learned potentials proposed, and r²SCAN+rVV10, optB88-vdW and RPBE are single points on those structures. optB88-vdW is close kin to rev-vdW-DF2, so their agreement shows little. RPBE has no dispersion, so it binds large fragments too weakly, to the slab and to each other. A star marks what is adsorbed. Energies are electronic, with no zero-point energy unless they say so. PET-MAD ran with D3 dispersion. The slab is Rh48Si48, with its lowest 48 atoms held, in a cell of 1.58 nm² by 27.5 Å, with a dipole correction. Its k-mesh is 2×2 shifted for structures and 2×2 shifted for energies, which are extrapolated from a Gaussian smearing of 0.2 eV. Each energy had a search for lower electronic states. rev-vdW-DF2's also tested for a magnet, and the other methods have spin only where it found one. In a bond or a structure the slab's atoms are marked (s) and the layer's (l), and z is from the slab's highest atom under the layer alone. Atoms count as bonded within 1.22 times the sum of their covalent radii plus 0.1 Å, and hollows of different stacking aren't told apart. Wavenumbers are with the slab held still, so by the reduced mass the stretch of a bond to one of its atoms is too low, by up to about half where that atom is much the lighter. The layer is held still too, so the stretch of a heavy atom's bond to one of its light atoms can be several times too low. The layer's copies are spectators, and whatever the equation names is added to them. Every structure has that same count, which stay whole on the slab but are arranged anew, and its energy is taken against the layer alone, as its own search arranged it, which needn't be the lowest way. What is added can squeeze the spectators into the rest of a small cell, which can cost more than on a wide face at this coverage. Only a metal atom that is added, bare or in a complex, may bond to spectators, and not if one of its ligands is their like. Any other bond to one counts as another species, and so as another step. Whether such a layer would form, or last at a process's temperature, isn't tested here.", "the_layer_alone_in_rev-vdW-DF2": {"copies_by_their_bonds": {"C to 1 Si": 4, "C to 1 Rh (×2); C to 1 Si": 2, "C to 1 Rh; C to 1 Si (×2)": 1}}, "known_errors": ["Against 9 binding energies of H, O and small molecules on Ru, Rh and Ir, derived from measurements, the mean absolute error was 0.33 eV (29% of the mean size) in rev-vdW-DF2, 0.49 (43%) in r²SCAN+rVV10, 0.33 (29%) in optB88-vdW and 0.29 (25%) in RPBE. In rev-vdW-DF2, all of them were too strong. RPBE's error is mostly that of NH₃ and two alkanes, which it binds too weakly or not at all. In rev-vdW-DF2, 7 differences between them of over 0.2 eV (0.61 on average) were 25% off, and 100% had the right sign. So rev-vdW-DF2 missed our pass mark (0.2 eV and 25%, with differences under 50% off and 85% right in sign). Trends between faces are barely tested. No measured case had a halogen, a precursor or a large ligand, or was on Mo or a compound.", "That check is of clean faces. Among spectators only two values were checked, water's binding among O on Ru and CO's barrier to burning among O on Rh (with 0.44 of a layer, against the measured 0.5), and the mean absolute error was 0.18 eV (20% of the mean size) in rev-vdW-DF2, 0.33 (37%) in r²SCAN+rVV10, 0.18 (21%) in optB88-vdW and 0.27 (30%) in RPBE. These are too few for a pass.", "A lower arrangement may exist. A fragment that is no step's reactant has seldom had such a start.", "Of 161 random states and tops on covered faces, a search twice as long from another seed found one lower by over 0.1 eV for 29 (18%), by 1.12 eV at most, and only a higher one for 25. It found one for 1 of the 2 that had none.", "In 14 random cases with no spin in the narrower cells, VASP's r²SCAN+rVV10 gave the saddles' heights over their two ends within 0.008 eV of this program's on average (1.0% of their mean size), and 0.04 eV at worst."], "search": "The learned potential PET-MAD relaxed 56 starts, and then 32 changes to the lowest. The starts brought the free molecule down onto the layer or into a hole in it, or took its poses from the clean face, so a lower form may lie behind a barrier. Some were set aside, as two spectators came within bonding distance (2 starts). Another learned potential relaxed the lowest again. DFT relaxed 4 of the proposed structures.", "reaction": "SiH2I2(g) → SiH2I2*", "its_energy_eV": {"covered": {"rev-vdW-DF2": -0.48, "r²SCAN+rVV10": -0.51, "optB88-vdW": -0.64, "RPBE": 0.25, "range": "0.89 eV, 189% of their mean size (0.16 eV without RPBE)", "signs": "differ, but only by RPBE's"}, "clean": {"rev-vdW-DF2": -0.77, "r²SCAN+rVV10": -0.83, "optB88-vdW": -0.83, "RPBE": 0.29}}, "rise_from_the_clean_face_eV": {"rev-vdW-DF2": 0.29, "r²SCAN+rVV10": 0.32, "optB88-vdW": 0.19, "RPBE": -0.04, "range": "0.36 eV, 171% of their mean size (0.13 eV without RPBE)", "signs": "differ, but only by RPBE's"}, "in_rev-vdW-DF2": {"bonded": "it lies clear of the slab", "bonded_on_the_clean_face": "I to 1 Rh", "bonds_to_the_slab_Å": "none, and the nearest contact is 5.00 Å", "own_bonds_Å": {"I1–Si2": 2.46, "Si2–H3": 1.49, "Si2–H4": 1.49, "Si2–I5": 2.45}, "bader_charge_e": 0.04, "bader_charges_e": {"I1": -0.5, "Si2": 2.27, "H3": -0.62, "H4": -0.62, "I5": -0.49}, "work_function_eV": {"the_layer_alone": 4.34, "with_it": 4.29}, "wavenumbers_cm-1": "15 17 23 28 29 67 83 311 376 482 644 764 895 2172 2196", "to_the_nearest_spectators_Å": ["H3–H(l) 2.44", "I5–H(l) 3.24", "I5–H(l) 3.29"], "structure_Å": "I1 0.00 0.00 5.54; Si2 -2.44 0.07 5.27; H3 -2.76 0.89 4.07; H4 -3.02 0.65 6.50; I5 -3.39 -2.16 4.93; H(l) -1.96 3.14 3.57; H(l) -4.01 -4.23 2.51; H(l) -1.37 -3.01 2.47"}, "notes": ["SiH2I2* is bound differently on the clean face (I to 1 Rh), so the two faces' values are of unlike states."], "doubts": ["Some of these results are doubtful; see the notes after them."], "notes_on_the_results": {"doubts": ["In rev-vdW-DF2 1 of 5 starts of SiH2I2* on the clean face didn't stay as they were. The lowest of those became SiHI2* + H*, 0.65 eV below the given state, which may be short-lived.", "On PET-MAD 15 of 112 starts of SiH2I2* on the clean face broke up, so it may split as it lands. Its state is only the lowest that stayed whole."]}, "run_times": ["a search for a fragment's layers with the learned potential PET-MAD (208 atoms): 9,397 s on 16 vCPUs (AMD EPYC).", "anneals by molecular dynamics, and relaxations with a learned potential, and not DFT (152 atoms): 125 s on one shared H100.", "relaxations with a learned potential, and not DFT, 2 runs (152 to 157 atoms): 1 to 3 s each on one shared H100.", "rev-vdW-DF2 relaxation of a slab in our DFT code, 8 runs (152 to 157 atoms): 181 to 921 s each on 16 vCPUs (AMD EPYC, Intel Xeon).", "rev-vdW-DF2 single point on a slab in our DFT code, with a search for lower electronic states, 4 runs (152 to 157 atoms): 73 to 543 s each on 16 vCPUs (AMD EPYC, Intel Xeon).", "a search for a fragment's poses with the learned potential PET-MAD (101 atoms): 701 s on 16 vCPUs (AMD EPYC).", "a search for a fragment's poses among spectators with the learned potential PET-MAD (157 atoms): 1,031 s on 16 vCPUs (Intel Xeon).", "r²SCAN+rVV10 single point on a slab in our DFT code, with a search for lower electronic states, 2 runs (152 to 157 atoms): 179 to 649 s each on 16 vCPUs (AMD EPYC, Intel Xeon).", "optB88-vdW single point on a slab in our DFT code, with a search for lower electronic states, 2 runs (152 to 157 atoms): 48 to 72 s each on 16 vCPUs (AMD EPYC).", "RPBE single point on a slab in our DFT code, with a search for lower electronic states, 2 runs (152 to 157 atoms): 46 to 67 s each on 16 vCPUs (AMD EPYC, Intel Xeon).", "rev-vdW-DF2 force constants of an adsorbate by finite differences in our DFT code (157 atoms): 675 s on 16 vCPUs (AMD EPYC)."]}